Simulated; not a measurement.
{"formula": "NaScAs2O7", "space_group": "C2", "property": "electronic permittivity and Born charges", "method": {"name": "HSE06 perturbation theory, with the ions held, on the structure from r²SCAN", "program": "dft", "known_error": "In our tests of HSE06 on 19 crystals without moments, the electronic permittivity was typically 2% from the measured one, and at worst 35% too low."}, "notes": ["The indices and the reflectance, at normal incidence, hold well below the gap and above the vibrations, and the polarisability is by Clausius and Mossotti's relation. A single permittivity is a mean over directions, and the single index and the reflectance follow from the mean electronic permittivity. The principal indices are listed lowest first, and the birefringence is their spread.", "Tensors have x along a and y in the plane of a and b, and a Born tensor is that of the atom at its site's listed position, with a row for each direction of the field. An element's sites are numbered in the structure's order.", "The structure's stability wasn't tested in HSE06.", "The remaining notes are on the crystal's structure and ground state.", "The gap in r²SCAN is typically 20 to 30% too narrow, by our tests."], "structure": {"cell": {"a": 6.959, "b": 8.74, "c": 4.828, "beta": 101.97}, "sites": [["Na", "2a", 0, 0, 0], ["Sc", "2a", 0, 0.3851, 0], ["As", "4c", 0.2143, 0.7162, 0.414], ["O", "2b", 0, 0.7925, 0.5], ["O", "4c", 0.123, 0.2051, 0.2807], ["O", "4c", 0.1685, 0.5476, 0.2535], ["O", "4c", 0.2384, 0.3531, 0.8039]], "relaxed_in": "r²SCAN", "starting_structure": "a calculated one from the Materials Project"}, "values": {"electronic_permittivity": 2.97, "refractive_index": 1.72, "principal_refractive_indices": [1.711, 1.724, 1.736], "birefringence": 0.025, "reflectance_below_the_gap": 0.071, "electronic_polarisability_Å3_per_formula_unit": 13.6, "electronic_permittivity_tensor": [[3.01, 0, -0.01], [0, 2.93, 0], [-0.01, 0, 2.98]], "born_charges_e": [{"site": "Na", "mean": 1.14, "tensor": [[1.11, 0, 0.03], [0, 1.19, 0], [0.06, 0, 1.13]]}, {"site": "Sc", "mean": 4.14, "tensor": [[3.99, 0, 0.18], [0, 4.07, 0], [-0.05, 0, 4.35]]}, {"site": "As", "mean": 3.82, "tensor": [[4.24, 0.14, -0.18], [0.46, 3.55, 0.36], [-0.06, 0.22, 3.67]]}, {"site": "O1", "mean": -1.89, "tensor": [[-3.38, 0, 0.59], [0, -1.1, 0], [0.61, 0, -1.18]]}, {"site": "O2", "mean": -1.8, "tensor": [[-1.63, 0.24, -0.63], [0.26, -1.49, 0.41], [-0.56, 0.46, -2.29]]}, {"site": "O3", "mean": -1.89, "tensor": [[-1.34, -0.41, -0.25], [-0.55, -2.56, -0.94], [-0.34, -0.91, -1.76]]}, {"site": "O4", "mean": -1.83, "tensor": [[-2.13, 0.49, 0.66], [0.52, -1.57, -0.47], [0.64, -0.49, -1.78]]}]}, "ground_state": {"method": "r²SCAN", "program": "dft", "energy_above_hull_meV_per_atom": 0, "magnetic_order": "none"}, "run_times": {"this_property": ["HSE06 single point (11 atoms, 24 k-points): 10 s on 16 vCPUs (AMD EPYC).", "HSE06 DFPT permittivity and Born charges with their ground state (11 atoms, 24 k-points, further k-points of its own for the field's response): 39 s on 16 vCPUs (AMD EPYC).", "Together these used 13 vCPU-minutes."]}}